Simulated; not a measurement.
{"formula": "Pd4GeSe8", "space_group": "R-3m", "property": "orbital make-up of the electronic states", "method": {"name": "r²SCAN, with Löwdin's projections of the states", "program": "our DFT code", "known_error": "In our tests on 61 crystals, our DFT code and VASP agreed within 0.05 eV on a centre and 1 point on a share nine times in ten, but another choice of orbitals often changes a share by 10 to 60% of itself, and typically moves a centre by 0.1 eV, or by 0.3 for an early metal's d and 0.7 for a metal's p."}, "notes": ["Our DFT code projects the states on free atoms' orbitals, made orthogonal by Löwdin's method, and our own script averages over energy, so counts and shares are approximate.", "A shell's centre is the mean energy of the middle 80% of its filled states, over all its element's atoms, and its marks are the means around their 10% and 90% points. Its count includes its share of the bonds, so a formally empty shell has one too.", "Energies are from the Fermi level, and states are counted down to −12 eV, or −17 for Ge 4s, Ge 4p and Se 4p. A shell may have gaps between its marks, so its centre is a mean and needn't be a level. Weight in a distant band can pull a mark far out, and the centre too.", "Densities of states are of both spins, and are converged to about 5%, except beside narrow peaks and in dips. Those at the Fermi level are averaged over about 0.1 eV, so beside a steep edge they take in its tail.", "The rest of the states lies in shells that aren't named, such as most elements' outer s, or in no orbital, as between the atoms. Most metals' empty p shells aren't projected on, so their neighbours' counts and shares take in part of that weight.", "These states are calculated without spin–orbit coupling, which would split Se 4p."], "structure": {"cell": {"a": 7.472, "c": 17.909}, "sites": [["Pd", "3a", 0, 0, 0], ["Pd", "9e", 0.5, 0, 0], ["Ge", "3b", 0, 0, 0.5], ["Se", "6c", 0, 0, 0.2591], ["Se", "18h", 0.1618, 0.8382, 0.5907]], "relaxed_in": "r²SCAN", "starting_structure": "a calculated one from the Alexandria database"}, "values": {"filled_shells": {"Pd 4d": {"electrons_per_atom": 8.8, "centre_eV": -3.94, "lower_mark_eV": -5.6, "upper_mark_eV": -1.9}, "Ge 4s": {"electrons_per_atom": 1.6, "centre_eV": -8.04, "lower_mark_eV": -13.3, "upper_mark_eV": -2.3}, "Ge 4p": {"electrons_per_atom": 2.1, "centre_eV": null, "lower_mark_eV": null, "upper_mark_eV": -0.9}, "Se 4p": {"electrons_per_atom": 4.3, "centre_eV": -3.54, "lower_mark_eV": -6.0, "upper_mark_eV": -1.1}}, "states_at_the_fermi_level_per_eV_per_atom": 0.42, "mean_states_per_eV_per_atom_in_ranges_from_the_fermi_level": {"−1.5 to 0 eV": 0.41, "−0.3 to 0 eV": 0.27, "0 to 0.3 eV": 0.64, "0 to 1.5 eV": 0.69}, "shares_at_the_fermi_level_percent": {"Se 4p": 55, "Pd 4d": 29, "Ge 4p": 5, "Ge 4s": 3, "the rest": 8}, "states_at_the_fermi_level_per_eV_per_atom_of_its_element": {"Pd 4d": 0.4, "Ge 4s": 0.15, "Ge 4p": 0.26, "Se 4p": 0.38}}, "ground_state": {"method": "r²SCAN", "program": "our DFT code", "energy_above_hull_meV_per_atom": 88, "magnetic_order": "none"}, "notes_on_the_results": {"notes": ["Part of Ge 4p lies far down, among the s bands, which pull its lower mark down to −14.0 eV, and can pull its centre too, which comes out at −5.57 eV, so neither is given as a value.", "Within 1.5 eV of the Fermi level the density of states, per eV and atom and averaged over about 0.1 eV, is highest (1.05) at +0.85 eV. It stays above half of that from +0.08 to +1.28 eV. Within 1.5 eV of the Fermi level it is lowest (0.13) at the upper end of that range."]}, "run_times": {"this_property": ["Our DFT code, r²SCAN single point with density of states (13 atoms, 6×6×6 k-mesh, 11×11×11 k-mesh for the density of states): 55 s on 16 vCPUs (Intel Xeon)."]}}